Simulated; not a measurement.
{"series": "Guests making the same hops into vacancies of amorphous Mo₂C: hop 2, between sites of Mo", "what_changes": "the guest", "about": "These values are gathered from the members' own records, and the series may have further members that aren't given here. A pair of members is compared in the methods that have both. The methods disagree on it if two put it in opposite orders, each by more than any stated margin, and it's otherwise too close to tell if one is within that margin. Signs are counted likewise. A percentage is null where the mean size is within the margin. Agreement between methods doesn't show that they're right.", "quantities": [{"quantity": "the energy of putting the guest on that site, against both elements, in eV", "methods_and_checks": ["Plane-wave PAW DFT, on paths that a learned potential proposed, in cells of 100 to 120 atoms that learned potentials quenched. The other methods are single points on them, and PBEsol's and RPBE's are scaled to their own volumes. This sort of host hasn't been checked. In metallic glasses, changes between guests in the main method's mean activation over the host's own atom missed those in measured activation energies of diffusion by 105% of their size. Sites differ, and one guest's barriers in one host scatter by a median 60% of their mean."], "members": [{"member": "Li", "r²SCAN": 0.9, "PBEsol": 1.19, "RPBE": 0.94}, {"member": "Be", "r²SCAN": 1.11, "PBEsol": 1.35, "RPBE": 1.06}, {"member": "B", "note": "With no vacancy beside it, the guest slid 1.2 Å off the site.", "PBEsol": 2.26, "RPBE": 1.92}, {"member": "Na", "r²SCAN": 2.71, "PBEsol": 3.16, "RPBE": 2.95}, {"member": "Mg", "r²SCAN": 1.14, "PBEsol": 1.4, "RPBE": 1.23}, {"member": "Al", "r²SCAN": 0.83, "PBEsol": 0.95, "RPBE": 0.86}, {"member": "Si", "PBEsol": 1.61, "RPBE": 1.65}, {"member": "P", "r²SCAN": 0.93, "PBEsol": 1.02, "RPBE": 1.04}, {"member": "K", "r²SCAN": 5.23, "PBEsol": 5.49, "RPBE": 5.64}, {"member": "Ti", "r²SCAN": -1.31, "PBEsol": -1.16, "RPBE": -1.12}, {"member": "V", "r²SCAN": -0.77, "RPBE": -0.65}, {"member": "Cr"}, {"member": "Mn"}, {"member": "Fe"}, {"member": "Ni"}, {"member": "Cu", "r²SCAN": 1.86, "PBEsol": 2.0, "RPBE": 1.83}, {"member": "Zn", "PBEsol": 2.05, "RPBE": 1.91}, {"member": "Ga", "PBEsol": 1.86, "RPBE": 1.75}, {"member": "Ge", "RPBE": 1.7}, {"member": "Y", "r²SCAN": 0.59, "PBEsol": 0.72, "RPBE": 0.78}, {"member": "Zr", "r²SCAN": -0.65, "PBEsol": -0.54}, {"member": "Nb", "r²SCAN": -0.65, "PBEsol": -0.54, "RPBE": -0.57}, {"member": "Ru", "r²SCAN": 0.77, "PBEsol": 0.83, "RPBE": 0.76}, {"member": "Rh", "r²SCAN": 0.86, "PBEsol": 0.94, "RPBE": 0.87}, {"member": "Pd", "PBEsol": 1.62, "RPBE": 1.57}, {"member": "Ag", "PBEsol": 3.06, "RPBE": 3.0}, {"member": "In", "r²SCAN": 2.28, "PBEsol": 2.48, "RPBE": 2.52}, {"member": "Sn", "r²SCAN": 2.31, "PBEsol": 2.41, "RPBE": 2.4}, {"member": "Sb", "r²SCAN": 2.64, "PBEsol": 2.63, "RPBE": 2.64}, {"member": "La", "r²SCAN": 2.51, "PBEsol": 2.56, "RPBE": 2.57}, {"member": "Ta", "r²SCAN": -0.68, "PBEsol": -0.57, "RPBE": -0.59}, {"member": "W", "r²SCAN": 0.18, "PBEsol": 0.16, "RPBE": 0.16}, {"member": "Re", "r²SCAN": 0.48, "PBEsol": 0.49, "RPBE": 0.49}, {"member": "Ir", "r²SCAN": 1.03, "PBEsol": 1.13, "RPBE": 1.05}, {"member": "Pt", "PBEsol": 1.53}, {"member": "Au", "r²SCAN": 2.08, "PBEsol": 2.18, "RPBE": 2.14}, {"member": "Bi", "r²SCAN": 4.05, "PBEsol": 3.99, "RPBE": 3.98}]}, {"quantity": "the guest's binding to the vacancy, positive where they attract, in eV", "methods_and_checks": ["Plane-wave PAW DFT, on paths that a learned potential proposed, in cells of 100 to 120 atoms that learned potentials quenched. The other methods are single points on them, and PBEsol's and RPBE's are scaled to their own volumes. This sort of host hasn't been checked. In metallic glasses, changes between guests in the main method's mean activation over the host's own atom missed those in measured activation energies of diffusion by 105% of their size. Sites differ, and one guest's barriers in one host scatter by a median 60% of their mean."], "members": [{"member": "Li", "note": "The pair falls from its start with hardly any barrier, so that is no resting place."}, {"member": "Be", "r²SCAN": -0.03, "PBEsol": 0.06, "RPBE": -0.11}, {"member": "B", "note": "The guest's places with and without the vacancy are 3.0 Å apart, so the difference between two sites would count as binding."}, {"member": "Na", "note": "The guest's places with and without the vacancy are 2.3 Å apart, so the difference between two sites would count as binding."}, {"member": "Mg", "r²SCAN": 0.77, "PBEsol": 0.81, "RPBE": 0.74}, {"member": "Al", "r²SCAN": 0.49, "PBEsol": 0.5, "RPBE": 0.47}, {"member": "Si", "note": "Its record lists a doubt.", "PBEsol": 0.57, "RPBE": 0.52}, {"member": "P", "note": "The guest's places with and without the vacancy are 1.1 Å apart, so the difference between two sites might count as binding."}, {"member": "K", "note": "The guest's places with and without the vacancy are 1.8 Å apart, so the difference between two sites might count as binding."}, {"member": "Ti", "r²SCAN": 0.13, "PBEsol": 0.1, "RPBE": 0.12}, {"member": "V", "r²SCAN": -0.18, "PBEsol": -0.15, "RPBE": -0.16}, {"member": "Cr"}, {"member": "Mn"}, {"member": "Fe"}, {"member": "Ni"}, {"member": "Cu", "note": "Its record lists a doubt.", "r²SCAN": 0.41, "PBEsol": 0.44, "RPBE": 0.38}, {"member": "Zn", "note": "Its record lists a doubt.", "PBEsol": 0.68}, {"member": "Ga", "RPBE": 0.58}, {"member": "Ge", "r²SCAN": 0.08, "PBEsol": 0.27, "RPBE": 0.15}, {"member": "Y", "note": "The guest's places with and without the vacancy are 2.5 Å apart, so the difference between two sites would count as binding."}, {"member": "Zr", "PBEsol": 0.61}, {"member": "Nb", "r²SCAN": 0.1, "PBEsol": 0.12, "RPBE": 0.07}, {"member": "Ru", "note": "Its record lists a doubt.", "r²SCAN": 0.19, "PBEsol": 0.24, "RPBE": 0.15}, {"member": "Rh", "r²SCAN": 0.37, "PBEsol": 0.41, "RPBE": 0.34}, {"member": "Pd", "RPBE": 0.57}, {"member": "Ag", "note": "The pair falls from its start with hardly any barrier, so that is no resting place."}, {"member": "In", "r²SCAN": 0.65, "PBEsol": 0.76, "RPBE": 0.67}, {"member": "Sn", "note": "Its record lists a doubt.", "r²SCAN": 0.48, "RPBE": 0.51}, {"member": "Sb", "note": "Its record lists a doubt.", "r²SCAN": 0.71, "PBEsol": 0.79, "RPBE": 0.67}, {"member": "La", "note": "The pair falls from its start with hardly any barrier, so that is no resting place."}, {"member": "Ta", "r²SCAN": 0.07, "PBEsol": 0.1, "RPBE": 0.06}, {"member": "W", "r²SCAN": 0.03, "PBEsol": 0.03, "RPBE": 0.04}, {"member": "Re", "r²SCAN": 0.2, "PBEsol": 0.16, "RPBE": 0.2}, {"member": "Ir", "note": "Its record lists a doubt.", "r²SCAN": 0.19, "PBEsol": 0.28, "RPBE": 0.17}, {"member": "Pt", "note": "Its record lists a doubt.", "PBEsol": 0.71, "RPBE": 0.62}, {"member": "Au", "note": "Its record lists a doubt.", "r²SCAN": 0.3, "PBEsol": 0.42, "RPBE": 0.33}, {"member": "Bi", "note": "Its record lists a doubt.", "r²SCAN": 1.36, "PBEsol": 1.38, "RPBE": 1.21}]}, {"quantity": "the hop's barrier, in eV", "methods_and_checks": ["Plane-wave PAW DFT, on paths that a learned potential proposed, in cells of 100 to 120 atoms that learned potentials quenched. The other methods are single points on them, and PBEsol's and RPBE's are scaled to their own volumes. This sort of host hasn't been checked. In metallic glasses, changes between guests in the main method's mean activation over the host's own atom missed those in measured activation energies of diffusion by 105% of their size. Sites differ, and one guest's barriers in one host scatter by a median 60% of their mean."], "members": [{"member": "Li", "note": "The guest hardly rests at its start, as its path rises by under 0.05 eV, on the band or in the single points."}, {"member": "Be", "RPBE": 0.48}, {"member": "B", "note": "Its record lists a doubt.", "r²SCAN": 1.47, "PBEsol": 1.12, "RPBE": 1.41}, {"member": "Na", "note": "From both sites the guest relaxed to within 1 Å of one place, so it makes no hop between them."}, {"member": "Mg", "r²SCAN": 0.1, "PBEsol": 0.08, "RPBE": 0.1}, {"member": "Al", "r²SCAN": 0.5, "PBEsol": 0.43, "RPBE": 0.49}, {"member": "Si", "note": "Its record lists a doubt.", "r²SCAN": 0.82, "PBEsol": 0.78, "RPBE": 0.82}, {"member": "P", "note": "Its record lists a doubt.", "r²SCAN": 0.31, "PBEsol": 0.38, "RPBE": 0.32}, {"member": "K", "note": "From both sites the guest relaxed to within 1 Å of one place, so it makes no hop between them."}, {"member": "Ti", "r²SCAN": 0.88, "PBEsol": 0.84, "RPBE": 0.87}, {"member": "V", "r²SCAN": 1.17, "PBEsol": 1.36, "RPBE": 1.24}, {"member": "Cr"}, {"member": "Mn"}, {"member": "Fe"}, {"member": "Ni"}, {"member": "Cu", "note": "Its record lists a doubt.", "r²SCAN": 0.19, "PBEsol": 0.26, "RPBE": 0.2}, {"member": "Zn", "note": "Its record lists a doubt.", "r²SCAN": 0.23, "PBEsol": 0.26, "RPBE": 0.27}, {"member": "Ga", "note": "From both sites the guest relaxed to within 1 Å of one place, so it makes no hop between them."}, {"member": "Ge", "note": "From both sites the guest relaxed to within 1 Å of one place, so it makes no hop between them."}, {"member": "Y", "note": "From both sites the guest relaxed to within 1 Å of one place, so it makes no hop between them."}, {"member": "Zr", "r²SCAN": 0.47, "PBEsol": 0.44, "RPBE": 0.51}, {"member": "Nb", "r²SCAN": 1.07, "PBEsol": 1.04, "RPBE": 1.08}, {"member": "Mo", "r²SCAN": 1.57, "PBEsol": 1.57, "RPBE": 1.57}, {"member": "Ru", "note": "Its record lists a doubt.", "r²SCAN": 1.34, "PBEsol": 1.47, "RPBE": 1.26}, {"member": "Rh", "r²SCAN": 0.84, "PBEsol": 1.0, "RPBE": 0.82}, {"member": "Pd", "r²SCAN": 0.32, "PBEsol": 0.47, "RPBE": 0.3}, {"member": "Ag", "note": "The guest hardly rests at its start, as its path rises by under 0.05 eV, on the band or in the single points."}, {"member": "In", "r²SCAN": 0.12, "PBEsol": 0.18, "RPBE": 0.09}, {"member": "Sn", "note": "Its record lists a doubt.", "r²SCAN": 0.3, "PBEsol": 0.33, "RPBE": 0.23}, {"member": "Sb", "note": "From both sites the guest relaxed to within 1 Å of one place, so it makes no hop between them."}, {"member": "La", "note": "The guest hardly rests at its start, as its path rises by under 0.05 eV, on the band or in the single points."}, {"member": "Ta", "r²SCAN": 1.29, "PBEsol": 1.22, "RPBE": 1.27}, {"member": "W", "r²SCAN": 1.9, "PBEsol": 1.82}, {"member": "Re", "r²SCAN": 2.1, "PBEsol": 2.05, "RPBE": 2.06}, {"member": "Ir", "note": "Its record lists a doubt.", "r²SCAN": 0.96, "PBEsol": 1.15, "RPBE": 0.93}, {"member": "Pt", "note": "Its record lists a doubt.", "r²SCAN": 0.68, "PBEsol": 0.82, "RPBE": 0.61}, {"member": "Au", "note": "Its record lists a doubt.", "r²SCAN": 0.27, "PBEsol": 0.29, "RPBE": 0.29}, {"member": "Bi", "note": "Its record lists a doubt.", "r²SCAN": 0.42, "PBEsol": 0.39, "RPBE": 0.37}]}, {"quantity": "the energy of forming the vacancy beside the guest and making the hop, over that for the host's own atom, in eV", "methods_and_checks": ["Plane-wave PAW DFT, on paths that a learned potential proposed, in cells of 100 to 120 atoms that learned potentials quenched. The other methods are single points on them, and PBEsol's and RPBE's are scaled to their own volumes. This sort of host hasn't been checked. In metallic glasses, changes between guests in the main method's mean activation over the host's own atom missed those in measured activation energies of diffusion by 105% of their size. Sites differ, and one guest's barriers in one host scatter by a median 60% of their mean."], "members": [{"member": "Li", "note": "The guest hardly rests at its start, as its path rises by under 0.05 eV, on the band or in the single points."}, {"member": "Be", "r²SCAN": -0.98, "PBEsol": -1.0, "RPBE": -0.98}, {"member": "B", "note": "The guest's places with and without the vacancy are 3.0 Å apart, so the difference between two sites would count as binding."}, {"member": "Na", "note": "From both sites the guest relaxed to within 1 Å of one place, so it makes no hop between them."}, {"member": "Mg", "r²SCAN": -2.24, "PBEsol": -2.29, "RPBE": -2.2}, {"member": "Al", "r²SCAN": -1.55, "PBEsol": -1.64, "RPBE": -1.54}, {"member": "Si", "note": "Its record lists a doubt.", "PBEsol": -1.35, "RPBE": -1.26}, {"member": "P", "note": "The guest's places with and without the vacancy are 1.1 Å apart, so the difference between two sites might count as binding."}, {"member": "K", "note": "From both sites the guest relaxed to within 1 Å of one place, so it makes no hop between them."}, {"member": "Ti", "r²SCAN": -0.81, "PBEsol": -0.82, "RPBE": -0.82}, {"member": "V", "r²SCAN": -0.22, "PBEsol": -0.05, "RPBE": -0.16}, {"member": "Cr"}, {"member": "Mn"}, {"member": "Fe"}, {"member": "Ni"}, {"member": "Cu", "note": "Its record lists a doubt.", "r²SCAN": -1.79, "PBEsol": -1.75, "RPBE": -1.74}, {"member": "Zn", "note": "Its record lists a doubt.", "PBEsol": -1.99, "RPBE": -1.92}, {"member": "Ga", "note": "From both sites the guest relaxed to within 1 Å of one place, so it makes no hop between them."}, {"member": "Ge", "note": "From both sites the guest relaxed to within 1 Å of one place, so it makes no hop between them."}, {"member": "Y", "note": "From both sites the guest relaxed to within 1 Å of one place, so it makes no hop between them."}, {"member": "Zr", "r²SCAN": -1.74, "PBEsol": -1.74, "RPBE": -1.62}, {"member": "Nb", "r²SCAN": -0.61}, {"member": "Ru", "note": "Its record lists a doubt.", "r²SCAN": -0.41, "PBEsol": -0.33, "RPBE": -0.45}, {"member": "Rh", "r²SCAN": -1.1, "PBEsol": -0.97, "RPBE": -1.08}, {"member": "Pd", "PBEsol": -1.73, "RPBE": -1.84}, {"member": "Ag", "note": "The guest hardly rests at its start, as its path rises by under 0.05 eV, on the band or in the single points."}, {"member": "In", "r²SCAN": -2.1, "PBEsol": -2.14, "RPBE": -2.14}, {"member": "Sn", "note": "Its record lists a doubt.", "r²SCAN": -1.75, "PBEsol": -1.88, "RPBE": -1.84}, {"member": "Sb", "note": "From both sites the guest relaxed to within 1 Å of one place, so it makes no hop between them."}, {"member": "La", "note": "The guest hardly rests at its start, as its path rises by under 0.05 eV, on the band or in the single points."}, {"member": "Ta", "r²SCAN": -0.35, "PBEsol": -0.45, "RPBE": -0.36}, {"member": "W", "r²SCAN": 0.3, "PBEsol": 0.23, "RPBE": 0.26}, {"member": "Re", "r²SCAN": 0.33, "PBEsol": 0.33, "RPBE": 0.29}, {"member": "Ir", "note": "Its record lists a doubt.", "r²SCAN": -0.8, "PBEsol": -0.7, "RPBE": -0.8}, {"member": "Pt", "note": "Its record lists a doubt.", "PBEsol": -1.46, "RPBE": -1.57}, {"member": "Au", "note": "Its record lists a doubt.", "r²SCAN": -1.59, "RPBE": -1.61}, {"member": "Bi", "note": "Its record lists a doubt.", "r²SCAN": -2.51, "PBEsol": -2.56, "RPBE": -2.41}]}]}